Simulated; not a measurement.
{"formula": "La6CO3N2", "space_group": "C2/m", "property": "orbital make-up of the electronic states", "method": {"name": "r²SCAN, with Löwdin's projections of the states", "program": "our DFT code", "known_error": "In our tests on 61 crystals, our DFT code and VASP agreed within 0.05 eV on a centre and 1 point on a share nine times in ten, but another choice of orbitals often changes a share by 10 to 60% of itself, and typically moves a centre by 0.1 eV, or by 0.3 for an early metal's d and 0.7 for a metal's p."}, "notes": ["Our DFT code projects the states on free atoms' orbitals, made orthogonal by Löwdin's method, and our own script averages over energy, so counts and shares are approximate.", "A shell's centre is the mean energy of the middle 80% of its filled states, over all its element's atoms, and its marks are the means around their 10% and 90% points. Its count includes its share of the bonds, so a formally empty shell has one too.", "What a shell has below the lowest energy that is counted, as in the 2s bands of N, O and F, is left out, so its count can be short.", "Energies are from the Fermi level, and states are counted down to −12 eV. A shell may have gaps between its marks, so its centre is a mean and needn't be a level. Weight in a distant band can pull a mark far out, and the centre too.", "Densities of states are of both spins, and are converged to about 5%, except beside narrow peaks and in dips. Those at the Fermi level are averaged over about 0.1 eV, so beside a steep edge they take in its tail.", "The rest of the states lies in shells that aren't named, such as most elements' outer s, or in no orbital, as between the atoms. Most metals' empty p shells aren't projected on, so their neighbours' counts and shares take in part of that weight.", "The d shell of La is wide enough to take in part of the neighbours' states, so its weight in the filled states and at the Fermi level can be too high.", "The f shell of La is empty in the free atom, so its count is mixed in from other states, and its weight in the filled states and at the Fermi level depends much on the projection."], "values": {"filled_shells": {"La 5d": {"electrons_per_atom": 1.6, "centre_eV": -2.77, "lower_mark_eV": -5.4, "upper_mark_eV": -0.5}, "La 4f": {"electrons_per_atom": 0.2, "centre_eV": -2.67, "lower_mark_eV": -4.8, "upper_mark_eV": -0.6}, "C 2p": {"electrons_per_atom": 3.1, "centre_eV": -1.33, "lower_mark_eV": -1.8, "upper_mark_eV": -1.1}, "O 2p": {"electrons_per_atom": 4.8, "centre_eV": -4.68, "lower_mark_eV": -5.0, "upper_mark_eV": -3.7}, "N 2p": {"electrons_per_atom": 4.0, "centre_eV": -2.71, "lower_mark_eV": -3.4, "upper_mark_eV": -2.4}}, "states_at_the_fermi_level_per_eV_per_atom": 0.23, "mean_states_per_eV_per_atom_in_ranges_from_the_fermi_level": {"−1.5 to 0 eV": 0.41, "−0.3 to 0 eV": 0.23, "0 to 0.3 eV": 0.28, "0 to 1.5 eV": 0.42}, "shares_at_the_fermi_level_percent": {"La 5d": 78, "La 4f": 12, "C 2p": 3, "O 2p": 3, "N 2p": 3, "the rest": 2}, "states_at_the_fermi_level_per_eV_per_atom_of_its_element": {"La 5d": 0.36, "La 4f": 0.054, "C 2p": 0.09, "O 2p": 0.03, "N 2p": 0.036}}, "structure": {"cell": {"a": 16.209, "b": 3.732, "c": 7.429, "beta": 103.05}, "sites": [["La", "4i", 0.1658, 0, 0.0855], ["La", "4i", 0.168, 0, 0.5799], ["La", "4i", 0.4991, 0, 0.7505], ["C", "2a", 0, 0, 0], ["O", "2c", 0, 0, 0.5], ["O", "4i", 0.3343, 0, 0.1705], ["N", "4i", 0.3296, 0, 0.6612]], "relaxed_in": "r²SCAN", "starting_structure": "a calculated one from the Alexandria database"}, "ground_state": {"method": "r²SCAN", "program": "our DFT code", "energy_above_hull_meV_per_atom": 12, "magnetic_order": "none"}, "notes_on_the_results": {"notes": ["Within 1.5 eV of the Fermi level the density of states, per eV and atom and averaged over about 0.1 eV, is highest (1.33) at −1.35 eV. It stays above half of that from −1.48 to −1.12 eV. Within 1.5 eV of the Fermi level it is lowest (0.13) at −0.90 eV."]}, "run_times": {"this_property": ["Our DFT code, r²SCAN single point with density of states (12 atoms, 500 k-points, 2,916-point k-mesh for the density of states): 78 s on 16 vCPUs (AMD EPYC)."]}}